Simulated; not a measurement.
{"formula": "ZrGa2Al3", "space_group": "C2/c", "property": "optical response and colour of a metal", "method": {"name": "r²SCAN", "program": "dft", "known_error": "In our tests on 21 metals, its reflectance near 633 nm missed the measured one by 4 percentage points in the median, but by 19 to 28 in copper, TiN and AuAl₂, and in an earlier test by 38 in VN."}, "notes": ["The spectrum is that of independent particles, without local fields or spin–orbit coupling. The free electrons' damping isn't calculated, but taken as 0.1 eV. The transitions between bands are smeared by 0.1 eV, and their lifetimes, which would smooth peaks and dips, are left out.", "A reflectance is a flat surface's at normal incidence, and the colour is that of its mirror reflection in daylight. They and ε are means over polarisations. The film is free-standing and has that mean ε, and the sunlight is AM1.5G. The sphere is far smaller than the wavelength, and a value for a range is a mean over photon energy. The dip is the lowest clear local minimum from 390 to 750 nm, and its place is only rough.", "The lowest plasmon is taken as the first energy at which ε₁ rises through zero with an ε₂ under 2, or under 5 if that zero is sharp. The strongest peak of energy loss can lie far higher. Over 8 eV ε₁ often grazes zero, so the plasmon can be many eV wide, and another zero could have counted. Its energy hasn't been tested against measurement."], "values": {"unscreened_plasma_energy_of_free_electrons_eV": 4.36, "least_unscreened_plasma_energy_over_polarisations_eV": 3.81, "polarisation_of_plasmon_and_onset": "in the direction in which the crystal conducts best", "lowest_plasmon_eV": 15.44, "interband_onset_eV": null, "reflectance_percent": {"450 nm": 63, "550 nm": 62, "633 nm": 61, "650 nm": 62}, "permittivity_at_633_nm": {"ε1": 0.99, "ε2": 34}, "dip_in_reflectance": {"wavelength_nm": 620, "reflectance_percent": 61}, "interband_ε2": {"0.5 eV": 83, "0.75 eV": 68, "1 eV": 58, "1.25 eV": 41, "1.5 eV": 39, "2 eV": 33, "3 eV": 28, "5 eV": 9.4}, "colour_CIELAB": {"L*": 83, "a*": 0, "b*": -1, "C*": 1}, "sunlight_absorbed_by_an_opaque_piece_percent": 35, "daylight_through_a_10_nm_film_percent": 12, "width_of_hyperbolic_range_eV": 0.0, "absorption_of_a_small_sphere_in_water_um2_per_um3": {"400 to 700 nm": 8.3, "700 to 1350 nm": 3.3}, "mean_interband_ε2_from_800_to_2500_nm": 56}, "structure": {"cell": {"a": 5.603, "b": 9.3, "c": 7.799, "beta": 90.47}, "sites": [["Zr", "4e", 0, 0.1313, 0.25], ["Ga", "8f", 0.244, 0.3752, 0.4177], ["Al", "4e", 0, 0.616, 0.25], ["Al", "8f", 0.2498, 0.3739, 0.0851]], "relaxed_in": "r²SCAN", "starting_structure": "a calculated one from the Alexandria database"}, "ground_state": {"method": "r²SCAN", "program": "dft", "energy_above_hull_meV_per_atom": 86, "magnetic_order": "none"}, "notes_on_the_results": {"notes": ["The free electrons' plasma energy is 4.36 eV (5.2 along b, 4.0 at 34° from a and 3.8 at 35° from c). The plasmon is given for light polarised in the direction in which the crystal conducts best. With the transitions between bands, the lowest plasmon lies at 15.44 eV, where that polarisation's ε₁ rises through zero and ε₂, with the free electrons' part, is 0.14.", "For light polarised in the direction in which the crystal conducts best, the ε₂ of the transitions between bands is already over 1 at 0.3 eV, the lowest energy that is looked at, so no onset is given. A clear window, in which it stays under 1 just above the plasmon, is looked for only where the plasmon lies under 5 eV.", "At 633 nm, by axis, ε is −2.5 + 28i along b, 0.74 + 39i at 10° from c and 4.7 + 34i at 11° from a. Depending on the polarisation, the reflectance runs from 60 to 64%, a contrast of 4 points.", "The absorption of a small sphere of it in water has no strong, clear peak between 0.5 and 5 eV, but rises to 40 μm² per μm³ by 5 eV. The sphere's plasmon needs ε₁ near −3.5 and a small ε₂.", "From 0.64 eV to 2.65 eV, ε₁ is negative for one polarisation and positive for another, and that is the widest of several such stretches. But to count as hyperbolic it has to be larger in size than ε₂ in both, and no such range is 0.05 eV wide. Within that stretch it comes nearest at 1.32 eV, where ε is −16 + 40i along b and 15 + 39i perpendicular to the bc plane."]}, "run_times": {"this_property": ["r²SCAN single point with independent-particle optics (12 atoms, 288 k-points, 72-point k-mesh for the optics, 120 bands, k·p interpolation between the k-points): 35 s on 16 vCPUs (AMD EPYC)."]}}